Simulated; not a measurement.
{"formula": "LaZrGe3", "space_group": "P6_3/mmc", "property": "electric field gradients and quadrupole couplings", "method": {"name": "r²SCAN", "program": "dft", "known_error": "In our tests on 74 crystals, 83 quadrupole couplings of various elements lay typically 10% from the measured ones, and within 25% four times in five, though small ones can be far off."}, "notes": ["The gradients are for atoms at rest. Vzz is the tensor's principal value of largest size. A coupling is the size of eQVzz/h, for the isotope's tabulated quadrupole moment Q (Stone, IAEA, INDC(NDS)-0833, 2021)."], "caution": "Some of these results are doubtful; see the notes after them.", "values": {"sites": {"La": {"Vzz_1e21_V_per_m2": 3.61, "asymmetry": 0.0, "Vzz_axis": "along c", "isotope": "139La", "quadrupole_coupling_size_MHz": 18.0, "highest_NQR_line_MHz": 3.85}, "Zr": {"Vzz_1e21_V_per_m2": -4.0, "asymmetry": 0.0, "isotope": "91Zr", "quadrupole_coupling_size_MHz": 17.0, "highest_NQR_line_MHz": 5.11}, "Ge": {"Vzz_1e21_V_per_m2": -3.67, "asymmetry": 0.35, "isotope": "73Ge", "quadrupole_coupling_size_MHz": 17.4, "highest_NQR_line_MHz": 2.87}}}, "structure": {"cell": {"a": 6.447, "c": 6.194}, "sites": [["La", "2c", "1/3", "2/3", 0.25], ["Zr", "2a", 0, 0, 0], ["Ge", "6h", 0.797, 0.594, 0.25]], "relaxed_in": "r²SCAN", "starting_structure": "a calculated one from the Alexandria database"}, "ground_state": {"method": "r²SCAN", "program": "dft", "energy_above_hull_meV_per_atom": 2, "magnetic_order": "none"}, "notes_on_the_results": {"notes": ["At Zr and Ge, a coarser mesh of k-points may change the gradient by up to a quarter, or by 0.04 × 10²¹ V/m² where it is small."]}, "run_times": {"this_property": ["r²SCAN single point with electric field gradients (10 atoms, 13×13×13 k-mesh): 16 s on 16 vCPUs (AMD EPYC).", "r²SCAN single point with electric field gradients (10 atoms, 1,100 k-points): 20 s on 4 vCPUs (AMD EPYC).", "Together these used 5.6 vCPU-minutes."]}}